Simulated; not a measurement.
{"formula": "Cu2ZnO4", "space_group": "I4_1/amd", "property": "Raman spectrum", "method": {"name": "harmonic modes at Γ, from force constants, Born charges and Raman tensors by perturbation theory in r²SCAN, with Placzek's formula for a powder's areas at 532 nm and 300 K, off resonance", "program": "The DFT code, with our own scripts for the modes, their symmetries and their areas", "known_error": "In our tests on 40 insulators, half of 110 measured Raman lines were met within 1.4%, and nine in ten within 7%; the line of largest area was the one that is measured strongest in 8 of 10 crystals (whose spectra we took from memory), and no efficiency was set against a measured one."}, "notes": ["Strongest means of largest area. Widths aren't calculated, and a narrow line may stand taller.", "Only a few kinds of bond are examined in naming a mode's motion, so it may also stretch others.", "The remaining notes are on the crystal's structure and ground state.", "The gap of an oxide of Zn, Cd, In or tetravalent Sn in r²SCAN is often half the real one."], "caution": "Some of these results are doubtful; see the notes after them.", "structure": {"origin_choice": 2, "cell": {"a": 5.405, "c": 10.469}, "sites": [["Cu", "8c", 0, 0, 0], ["Zn", "4b", 0, 0.25, 0.375], ["O", "16h", 0, 0.0223, 0.7486]], "relaxed_in": "r²SCAN", "starting_structure": "a calculated one from the Materials Project"}, "values": {"lines_allowed_by_symmetry": 10, "strongest_line_cm-1": 670, "strongest_line_percent_of_area": 78, "strongest_line_efficiency_1e-9_per_cm_per_sr": 9100, "total_efficiency_1e-9_per_cm_per_sr": 12000, "lines": [{"frequency_cm-1": 133, "symmetry": "B1g", "area_percent_of_strongest": "<1", "kinetic_energy_and_motion": "Zn 63%, O 37%"}, {"frequency_cm-1": 141, "symmetry": "Eg", "area_percent_of_strongest": 1, "kinetic_energy_and_motion": "Zn 82%, O 18%"}, {"frequency_cm-1": 263, "symmetry": "Eg", "area_percent_of_strongest": 7, "kinetic_energy_and_motion": "O 85%, Zn 15%"}, {"frequency_cm-1": 264, "symmetry": "A1g", "area_percent_of_strongest": 2, "kinetic_energy_and_motion": "O 100%"}, {"frequency_cm-1": 331, "symmetry": "B1g", "area_percent_of_strongest": "<1", "kinetic_energy_and_motion": "O 65%, Zn 35%"}, {"frequency_cm-1": 484, "symmetry": "B2g", "area_percent_of_strongest": 5, "kinetic_energy_and_motion": "O 100%; stretches Cu–O"}, {"frequency_cm-1": 520, "symmetry": "Eg", "area_percent_of_strongest": 2, "kinetic_energy_and_motion": "O 97%; stretches Cu–O"}, {"frequency_cm-1": 597, "symmetry": "Eg", "area_percent_of_strongest": 9, "kinetic_energy_and_motion": "O 100%; stretches Cu–O"}, {"frequency_cm-1": 654, "symmetry": "B1g", "area_percent_of_strongest": 1, "kinetic_energy_and_motion": "O 98%; stretches Cu–O"}, {"frequency_cm-1": 670, "symmetry": "A1g", "area_percent_of_strongest": 100, "kinetic_energy_and_motion": "O 100%; stretches Cu–O"}], "optical_modes_by_where_symmetry_allows_them": {"Raman": "2A1g + 3B1g + B2g + 4Eg", "infrared": "4A2u + 6Eu", "neither Raman nor infrared": "2A1u + A2g + 2B1u + 4B2u"}, "mean_electronic_permittivity": 7.57}, "ground_state": {"method": "r²SCAN", "program": "dft", "energy_above_hull_meV_per_atom": 36, "magnetic_order": "none"}, "notes_on_the_results": {"notes": ["In the vibration at 670 cm⁻¹, with the largest move of an atom taken as 0.1 Å, the first-order changes of length include +0.07 Å for Cu–O (1.83 Å long) and −0.09 Å for Zn–O (1.96 Å long).", "With a least direct gap of only 0.83 eV in r²SCAN, the Raman strengths are rough, and in our test a gap of 1.2 eV gave ZnO the wrong strongest line. They grow fast as a gap narrows, so any error in the gap shows in them, and a laser of 2.33 eV that is near the real gap, or above it, gives other strengths, by resonance.", "A separate calculation of its harmonic spectrum, by frozen waves, found no imaginary mode at its own wavevectors.", "The remaining notes are on the crystal's structure and ground state.", "The crystal lies 36 meV per atom above another structure of this formula, one from the Materials Project in space group Fd-3m."]}, "run_times": {"this_property": ["r²SCAN DFPT Γ-point phonons, permittivity and Born charges with their ground state (14 atoms, 147 k-points, further k-points of its own for the field's response): 59 s on 16 vCPUs (AMD EPYC).", "r²SCAN DFPT Raman tensors and χ⁽²⁾ with their ground state (14 atoms, 5×5×5 k-mesh, further k-points of its own for the field's response): 2.2 min on 16 vCPUs (Intel Xeon).", "Together these used 51 vCPU-minutes."]}}